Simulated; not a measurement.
{"formula": "Li2PdP2O7", "space_group": "Imma", "property": "band gap", "method": {"name": "HSE06, without phonons or spin–orbit coupling, but for the values that name the coupling", "program": "dft", "known_error": "We have no test on such crystals, and in our tests on nine compounds of Pd, Pt or Ir without moments, none an oxide, fluoride or chloride, HSE06 missed the measured gap by 0.3 eV on average, either way."}, "notes": ["If this gap lies between the filled and the empty d levels of Pd, excitations within that shell can absorb light far below it.", "Coordinates of k are in the reciprocal axes of the conventional cell.", "The remaining notes are on the crystal's structure and ground state.", "A real form can lie above another if it is made at high pressure or temperature. DFT can also misrank two forms, as r²SCAN puts rutile above anatase, and hcp Co above bcc."], "caution": "The crystal's structure or ground state is in some doubt; see the notes after the results.", "structure": {"cell": {"a": 6.39, "b": 13.036, "c": 7.176}, "sites": [["Li", "8g", 0.25, 0.0212, 0.25], ["Pd", "4c", 0.25, 0.25, 0.25], ["P", "8h", 0, 0.1399, 0.5549], ["O", "4e", 0, 0.25, 0.6555], ["O", "8h", 0, 0.0585, 0.7019], ["O", "16j", 0.2003, 0.1352, 0.4352]], "relaxed_in": "r²SCAN", "starting_structure": "a measured one from the Crystallography Open Database"}, "values": {"band_gap_eV": 2.96, "gap_type": "indirect, but nearly direct", "valence_top_at": "zone-boundary point k = (0, 1, 0)", "conduction_bottom_at": "zone-boundary point k = (0, 0.5, 0.5)", "least_direct_gap_eV": 2.98, "least_direct_gap_at": "zone-boundary point k = (0, 0.5, 0.5)", "band_gap_with_spin_orbit_eV": 2.96}, "ground_state": {"method": "r²SCAN", "program": "dft", "energy_above_hull_meV_per_atom": 7, "band_gap_eV": 1.3, "magnetic_order": "none"}, "notes_on_the_results": {"notes": ["Spin–orbit coupling doesn't change the gap in r²SCAN on this structure, and so is taken not to change HSE06's.", "The remaining notes are on the crystal's structure and ground state.", "The crystal's relaxation moved far from the starting structure.", "Its volume ends 9% larger and its cell's c ends 23% longer than in the measured structure from which it began, which is beyond the usual error.", "The crystal lies 7 meV per atom above another structure of this formula, one built by analogy with a form of Na₂PdP₂O₇, in space group Imma too but with its atoms arranged differently."]}, "run_times": {"this_property": ["HSE06 single point with band energies (24 atoms, 48 k-points, bands at 2 k-points): 35 s on 16 vCPUs (AMD EPYC).", "r²SCAN+SOC single point with band energies (24 atoms, 32 k-points, with a search for the band edges over many further k-points): 19 s on 16 vCPUs (AMD EPYC).", "Together these used 14 vCPU-minutes.", "Of these, the runs added for a study of the band edges with spin–orbit coupling (methods run: r²SCAN+SOC) used 5.1 vCPU-minutes.", "A calculation may also rest on runs that weren't added for it."]}}